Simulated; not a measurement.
{"formula": "Hf2TiPd2Al5", "space_group": "P4/mbm", "property": "orbital make-up of the electronic states", "method": {"name": "r²SCAN, with Löwdin's projections of the states", "program": "our DFT code", "known_error": "In our tests on 61 crystals, our DFT code and VASP agreed within 0.05 eV on a centre and 1 point on a share nine times in ten, but another choice of orbitals often changes a share by 10 to 60% of itself, and typically moves a centre by 0.1 eV, or by 0.3 for an early metal's d and 0.7 for a metal's p."}, "notes": ["Our DFT code projects the states on free atoms' orbitals, made orthogonal by Löwdin's method, and our own script averages over energy, so counts and shares are approximate.", "A shell's centre is the mean energy of the middle 80% of its filled states, over all its element's atoms, and its marks are the means around their 10% and 90% points. Its count includes its share of the bonds, so a formally empty shell has one too.", "Energies are from the Fermi level, and states are counted down to −12 eV, or −17 for Hf 5d, Ti 3d and Al 3p. A shell may have gaps between its marks, so its centre is a mean and needn't be a level. Weight in a distant band can pull a mark far out, and the centre too.", "Densities of states are of both spins, and are converged to about 5%, except beside narrow peaks and in dips. Those at the Fermi level are averaged over about 0.1 eV, so beside a steep edge they take in its tail.", "The rest of the states lies in shells that aren't named, such as most elements' outer s, or in no orbital, as between the atoms. Most metals' empty p shells aren't projected on, so their neighbours' counts and shares take in part of that weight.", "These states are calculated without spin–orbit coupling, which would split Hf 5d."], "values": {"filled_shells": {"Hf 5d": {"electrons_per_atom": 3.0, "centre_eV": -2.62, "lower_mark_eV": -6.2, "upper_mark_eV": -0.5}, "Ti 3d": {"electrons_per_atom": 3.0, "centre_eV": -1.46, "lower_mark_eV": -4.2, "upper_mark_eV": -0.3}, "Pd 4d": {"electrons_per_atom": 9.2, "centre_eV": -4.87, "lower_mark_eV": -6.2, "upper_mark_eV": -3.1}, "Al 3p": {"electrons_per_atom": 2.3, "centre_eV": -3.65, "lower_mark_eV": -7.5, "upper_mark_eV": -1.1}}, "states_at_the_fermi_level_per_eV_per_atom": 0.44, "mean_states_per_eV_per_atom_in_ranges_from_the_fermi_level": {"−1.5 to 0 eV": 0.46, "−0.3 to 0 eV": 0.4, "0 to 0.3 eV": 0.51, "0 to 1.5 eV": 0.56}, "shares_at_the_fermi_level_percent": {"Hf 5d": 34, "Ti 3d": 24, "Al 3p": 23, "Pd 4d": 9, "the rest": 10}, "states_at_the_fermi_level_per_eV_per_atom_of_its_element": {"Hf 5d": 0.75, "Ti 3d": 1.06, "Pd 4d": 0.2, "Al 3p": 0.2}}, "structure": {"cell": {"a": 9.081, "c": 4.076}, "sites": [["Hf", "4g", 0.1808, 0.6808, 0], ["Ti", "2a", 0, 0, 0], ["Pd", "4g", 0.3823, 0.8823, 0], ["Al", "2c", 0, 0.5, 0.5], ["Al", "8j", 0.0573, 0.2057, 0.5]], "relaxed_in": "r²SCAN", "starting_structure": "a calculated one from the Alexandria database"}, "ground_state": {"method": "r²SCAN", "program": "our DFT code", "energy_above_hull_meV_per_atom": 90, "magnetic_order": "none"}, "notes_on_the_results": {"notes": ["Within 1.5 eV of the Fermi level the density of states, per eV and atom and averaged over about 0.1 eV, is highest (0.80) at −0.90 eV. It stays above half of that from −1.08 to −0.78 eV. Within 1.5 eV of the Fermi level it is lowest (0.26) at −0.70 eV."]}, "run_times": {"this_property": ["Our DFT code, r²SCAN single point with density of states (20 atoms, 144 k-points, 1,024-point k-mesh for the density of states): 60 s on 16 vCPUs (Intel Xeon)."]}}